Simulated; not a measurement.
{"formula": "CaLa5In3", "space_group": "P-62m", "property": "orbital make-up of the electronic states", "method": {"name": "r²SCAN, with Löwdin's projections of the states", "program": "our DFT code", "known_error": "In our tests on 61 crystals, our DFT code and VASP agreed within 0.05 eV on a centre and 1 point on a share nine times in ten, but another choice of orbitals often changes a share by 10 to 60% of itself, and typically moves a centre by 0.1 eV, or by 0.3 for an early metal's d and 0.7 for a metal's p."}, "notes": ["Our DFT code projects the states on free atoms' orbitals, made orthogonal by Löwdin's method, and our own script averages over energy, so counts and shares are approximate.", "A shell's centre is the mean energy of the middle 80% of its filled states, over all its element's atoms, and its marks are the means around their 10% and 90% points. Its count includes its share of the bonds, so a formally empty shell has one too.", "Energies are from the Fermi level, and states are counted down to −12 eV, or −17 for La 5d, In 5s and In 5p. A shell may have gaps between its marks, so its centre is a mean and needn't be a level. Weight in a distant band can pull a mark far out, and the centre too.", "Densities of states are of both spins, and are converged to about 5%, except beside narrow peaks and in dips. Those at the Fermi level are averaged over about 0.1 eV, so beside a steep edge they take in its tail.", "The rest of the states lies in shells that aren't named, such as most elements' outer s, or in no orbital, as between the atoms. Most metals' empty p shells aren't projected on, so their neighbours' counts and shares take in part of that weight.", "The empty d shell of Ca is projected on for the shares, and not for the counts.", "The d shells of Ca and La are wide enough to take in part of the neighbours' states, so their weight in the filled states and at the Fermi level can be too high.", "The f shell of La is empty in the free atom, so its count is mixed in from other states, and its weight in the filled states and at the Fermi level depends much on the projection.", "These states are calculated without spin–orbit coupling, which would split In 5p."], "caution": "The crystal's structure or ground state is in some doubt; see the notes after the results.", "structure": {"cell": {"a": 9.834, "c": 7.078}, "sites": [["Ca", "2e", 0, 0, 0.2457], ["La", "3f", 0.3415, 0, 0], ["La", "3g", 0.6744, 0, 0.5], ["La", "4h", "1/3", "2/3", 0.2744], ["In", "3f", 0.6748, 0, 0], ["In", "3g", 0.3362, 0, 0.5]], "relaxed_in": "r²SCAN", "starting_structure": "a calculated one from the Alexandria database"}, "values": {"filled_shells": {"La 5d": {"electrons_per_atom": 2.2, "centre_eV": -1.23, "lower_mark_eV": -4.1, "upper_mark_eV": -0.3}, "La 4f": {"electrons_per_atom": 0.1, "centre_eV": -0.77, "lower_mark_eV": -2.4, "upper_mark_eV": -0.2}, "In 5s": {"electrons_per_atom": 1.2, "centre_eV": -5.13, "lower_mark_eV": -5.6, "upper_mark_eV": -4.3}, "In 5p": {"electrons_per_atom": 2.4, "centre_eV": -1.14, "lower_mark_eV": -2.1, "upper_mark_eV": -0.4}}, "states_at_the_fermi_level_per_eV_per_atom": 0.36, "mean_states_per_eV_per_atom_in_ranges_from_the_fermi_level": {"−1.5 to 0 eV": 1.05, "−0.3 to 0 eV": 0.61, "0 to 0.3 eV": 0.6, "0 to 1.5 eV": 1.09}, "shares_at_the_fermi_level_percent": {"La 5d": 63, "In 5p": 20, "La 4f": 7, "Ca 3d": 3, "In 5s": 1, "the rest": 5}, "states_at_the_fermi_level_per_eV_per_atom_of_its_element": {"Ca 3d": 0.1, "La 5d": 0.41, "La 4f": 0.046, "In 5s": 0.007, "In 5p": 0.22}}, "ground_state": {"method": "r²SCAN", "program": "our DFT code", "energy_above_hull_meV_per_atom": 0, "magnetic_order": "ferromagnetic"}, "notes_on_the_results": {"notes": ["Within 1.5 eV of the Fermi level the density of states, per eV and atom and averaged over about 0.1 eV, is highest (2.02) at the upper end of that range. Within 1.5 eV of the Fermi level it is lowest (0.36) at the Fermi level.", "The remaining notes are on the crystal's structure and ground state.", "The crystal's relaxation began in space group P6_3/mcm with 18 atoms in the primitive cell, and didn't keep that symmetry.", "DFT often gives a metal weak moments that the real one lacks, so this one's may not be real."]}, "run_times": {"this_property": ["Our DFT code, r²SCAN single point with density of states, 2 runs (36 atoms, 48 k-points, 320-point k-mesh for the density of states, spin-polarised): 15 to 17 min each on 16 vCPUs (AMD EPYC).", "Of these, the runs added for the analysis of the shells (methods run: r²SCAN) used 3.9 vCPU-hours.", "Of these, the runs added for the analysis of the Fermi level (methods run: r²SCAN) used 4.4 vCPU-hours.", "A calculation may also rest on runs that weren't added for it."]}}